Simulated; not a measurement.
{"formula": "LiBO2", "space_group": "P2_1/c", "property": "relaxed structure and ground state", "method": {"name": "RPBE", "program": "dft", "in_general": "The crystal is relaxed with density functional theory in a plane-wave PAW code, using RPBE, a GGA functional, with spin. DFT starts from a learned potential's guess (PET-MAD or PET-OMat) where that lies near the starting structure, and from the starting structure too where the guess goes far. A few collinear magnetic orders are tried wherever a moment survives, and the relaxation keeps the starting symmetry unless such an order lowers it. All this is at 0 K, for perfectly ordered crystals, without zero-point energy, spin–orbit coupling, a Hubbard U or long-range dispersion forces."}, "structure": {"cell": {"a": 5.713, "b": 4.429, "c": 6.972, "beta": 108.6}, "sites": [["Li", "4e", 0.0579, 0.2175, 0.1421], ["B", "4e", 0.3729, 0.6832, 0.219], ["O", "4e", 0.1382, 0.7217, 0.662], ["O", "4e", 0.4134, 0.1352, 0.7307]], "relaxed_in": "RPBE", "starting_structure": "a measured one from the Crystallography Open Database", "before_relaxation": {"space_group": "P2_1/c", "cell": {"a": 5.838, "b": 4.348, "c": 6.449, "beta": 115.12}, "sites": [["Li", "4e", 0.0678, 0.2131, 0.1563], ["B", "4e", 0.3767, 0.6735, 0.228], ["O", "4e", 0.1452, 0.7259, 0.6831], ["O", "4e", 0.4154, 0.145, 0.7408]]}}, "values": {"volume_Å3_per_atom": 10.45, "density_g_per_cm3": 1.98, "formation_energy_eV_per_atom": -2.275, "band_gap_eV": 5.3, "least_direct_gap_eV": 5.3, "magnetic_order": "none"}, "measured": ["Measured at an unlisted temperature: a = 5.838 Å, b = 4.348 Å, c = 6.449 Å and β = 115.12° (Zachariasen, Acta Crystallographica 17, 749, 1964; COD 2310701). The relaxed volume is 12.8% larger. In the measured cell, the relaxed fractional coordinates put every atom within 0.13 Å of its measured place."], "notes_on_the_results": {"notes": ["Relaxed LiBO₂: space group P2_1/c, 16 atoms in the primitive cell, 10.45 Å³ per atom, 1.98 g/cm³", "Neighbours: Li has 5 O (4 at 1.99 to 2.06 and 1 at 2.52 Å). B has 3 O (1 at 1.34, 1 at 1.41 and 1 at 1.43 Å). O1 has 1 B at 1.34 Å and 4 Li (3 at 1.99 to 2.06 and 1 at 2.52 Å). O2 has 2 B at 1.41 and 1.43 Å (134° apart) and 1 Li at 2.03 Å. The shortest Li–B distance is 2.68 Å and Li–Li 2.69 Å.", "Formation energy: −2.275 eV per atom, from bcc Li (space group Im-3m), α-rhombohedral B (space group R-3m) and O₂ molecules.", "Magnetism: no moments survive from a start with parallel spins.", "Band gap (RPBE): 5.30 eV, direct, at Γ."]}, "run_times": {"this_calculation": ["RPBE single point, 2 runs (16 atoms): 6 s (72 k-points, spin-polarised) and 11 s (240 k-points) on 4 vCPUs.", "RPBE relaxation, 2 runs (16 atoms): 5 s (60 k-points, 2 steps) and 14 s (72 k-points, 10 steps) on 4 vCPUs (Intel Xeon).", "RPBE single point with band energies, 2 runs (16 atoms, 60 k-points): 5 s (bands at 5 k-points) and 13 s (bands at 129 k-points) on 4 vCPUs (Intel Xeon).", "Together these used 3.6 vCPU-minutes."]}}